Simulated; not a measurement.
{"formula": "Tl2Pb3I8", "space_group": "C2/m", "property": "orbital make-up of the electronic states", "method": {"name": "r²SCAN+rVV10, with Löwdin's projections of the states", "program": "our DFT code", "known_error": "In our tests on 61 crystals, our DFT code and VASP agreed within 0.05 eV on a centre and 1 point on a share nine times in ten, but another choice of orbitals often changes a share by 10 to 60% of itself, and typically moves a centre by 0.1 eV, or by 0.3 for an early metal's d and 0.7 for a metal's p."}, "notes": ["Our DFT code projects the states on free atoms' orbitals, made orthogonal by Löwdin's method, and our own script averages over energy, so counts and shares are approximate.", "A shell's centre is the mean energy of the middle 80% of its filled states, over all its element's atoms, and its marks are the means around their 10% and 90% points. Its count includes its share of the bonds, so a formally empty shell has one too.", "Energies are from the valence-band top, and states are counted down to −17 eV. A shell may have gaps between its marks, so its centre is a mean and needn't be a level. Weight in a distant band can pull a mark far out, and the centre too.", "The shares of the highest filled and the lowest empty state are means over any states that are degenerate with them. Those within 0.3 eV can differ, since a flatter band nearby can outweigh that state.", "The rest of the states lies in shells that aren't named, such as most elements' outer s, or in no orbital, as between the atoms.", "These states are calculated without spin–orbit coupling, which would split I 5p, Pb 6p and Tl 6p.", "The remaining notes are on the crystal's structure and ground state.", "Without spin–orbit coupling, the gap in r²SCAN+rVV10 of a halide of Tl or Pb is typically about 10% too narrow.", "With spin–orbit coupling a gap in r²SCAN+rVV10 is usually too narrow, so it needn't be nearer the real one than the gap without."], "values": {"filled_shells": {"Tl 6s": {"electrons_per_atom": 2.0, "centre_eV": -4.09, "lower_mark_eV": -4.9, "upper_mark_eV": -0.6}, "Tl 6p": {"electrons_per_atom": 0.9, "centre_eV": null, "lower_mark_eV": null, "upper_mark_eV": -1.1}, "Pb 6s": {"electrons_per_atom": 2.0, "centre_eV": -6.97, "lower_mark_eV": -8.7, "upper_mark_eV": -1.5}, "Pb 6p": {"electrons_per_atom": 1.6, "centre_eV": null, "lower_mark_eV": null, "upper_mark_eV": -1.6}, "I 5p": {"electrons_per_atom": 5.3, "centre_eV": -1.52, "lower_mark_eV": -3.1, "upper_mark_eV": -0.6}}, "shares_within_0.3_eV_of_the_valence_band_top_percent": {"I 5p": 77, "Pb 6s": 10, "Tl 6s": 10, "Pb 6p": 1, "Tl 6p": 1, "the rest": 1}, "shares_within_0.3_eV_of_the_conduction_band_bottom_percent": {"Pb 6p": 52, "Tl 6p": 28, "I 5p": 7, "the rest": 13}, "shares_of_the_highest_filled_state_percent": {"I 5p": 77, "Tl 6s": 13, "Pb 6s": 10, "the rest": 1}, "shares_of_the_lowest_empty_state_percent": {"Pb 6p": 55, "Tl 6p": 26, "I 5p": 5, "the rest": 14}}, "structure": {"cell": {"a": 17.089, "b": 9.092, "c": 7.977, "beta": 107.32}, "sites": [["Tl", "4i", 0.2524, 0, 0.8329], ["Pb", "2a", 0, 0, 0], ["Pb", "4h", 0, 0.2588, 0.5], ["I", "4i", 0.1171, 0, 0.4009], ["I", "4i", 0.3813, 0, 0.5685], ["I", "8j", 0.112, 0.2513, 0.9048]], "relaxed_in": "r²SCAN+rVV10", "starting_structure": "a calculated one from the Alexandria database"}, "ground_state": {"method": "r²SCAN+rVV10", "program": "our DFT code", "energy_above_hull_meV_per_atom": 41, "magnetic_order": "none"}, "notes_on_the_results": {"notes": ["Part of Tl 6p lies far down, among the s bands, which pull its lower mark down to −11.9 eV, and can pull its centre too, which comes out at −3.50 eV, so neither is given as a value.", "Part of Pb 6p lies far down, among the s bands, which pull its lower mark down to −11.3 eV, and can pull its centre too, which comes out at −3.26 eV, so neither is given as a value."]}, "run_times": {"this_property": ["Our DFT code, r²SCAN+rVV10 single point with density of states (13 atoms, 4×4×4 k-mesh, 392-point k-mesh for the density of states): 2.5 min on 16 vCPUs (Intel Xeon)."]}}